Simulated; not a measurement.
{"formula": "Ta2Ir2InSb", "space_group": "I-42d", "property": "orbital make-up of the electronic states", "method": {"name": "r²SCAN, with Löwdin's projections of the states", "program": "our DFT code", "known_error": "In our tests on 61 crystals, our DFT code and VASP agreed within 0.05 eV on a centre and 1 point on a share nine times in ten, but another choice of orbitals often changes a share by 10 to 60% of itself, and typically moves a centre by 0.1 eV, or by 0.3 for an early metal's d and 0.7 for a metal's p."}, "notes": ["Our DFT code projects the states on free atoms' orbitals, made orthogonal by Löwdin's method, and our own script averages over energy, so counts and shares are approximate.", "A shell's centre is the mean energy of the middle 80% of its filled states, over all its element's atoms, and its marks are the means around their 10% and 90% points. Its count includes its share of the bonds, so a formally empty shell has one too.", "Energies are from the valence-band top, and states are counted down to −12 eV, or −17 for Ta 5d, In 5s, In 5p, Sb 5s and Sb 5p. A shell may have gaps between its marks, so its centre is a mean and needn't be a level. Weight in a distant band can pull a mark far out, and the centre too.", "The shares of the highest filled and the lowest empty state are means over any states that are degenerate with them. Those within 0.3 eV can differ, since a flatter band nearby can outweigh that state.", "The rest of the states lies in shells that aren't named, such as most elements' outer s, or in no orbital, as between the atoms. Most metals' empty p shells aren't projected on, so their neighbours' counts and shares take in part of that weight.", "The remaining notes are on the crystal's structure and ground state.", "In an intermetallic compound, boride, carbide or silicide of a transition metal, the gap in r²SCAN can be too wide as well as too narrow."], "structure": {"cell": {"a": 6.189, "c": 12.402}, "sites": [["Ta", "8c", 0, 0, 0.2462], ["Ir", "8d", 0.2588, 0.25, 0.125], ["In", "4a", 0, 0, 0], ["Sb", "4b", 0, 0, 0.5]], "relaxed_in": "r²SCAN", "starting_structure": "a calculated one from the Open Quantum Materials Database"}, "values": {"filled_shells": {"Ta 5d": {"electrons_per_atom": 3.8, "centre_eV": -2.32, "lower_mark_eV": -5.5, "upper_mark_eV": -0.5}, "Ir 5d": {"electrons_per_atom": 8.0, "centre_eV": -3.24, "lower_mark_eV": -5.0, "upper_mark_eV": -1.6}, "In 5s": {"electrons_per_atom": 1.2, "centre_eV": -6.12, "lower_mark_eV": -7.8, "upper_mark_eV": -2.1}, "In 5p": {"electrons_per_atom": 2.5, "centre_eV": -2.58, "lower_mark_eV": -5.8, "upper_mark_eV": -0.4}, "Sb 5s": {"electrons_per_atom": 1.5, "centre_eV": -10.47, "lower_mark_eV": -11.3, "upper_mark_eV": -4.9}, "Sb 5p": {"electrons_per_atom": 3.5, "centre_eV": -4.1, "lower_mark_eV": -6.2, "upper_mark_eV": -0.9}}, "shares_within_0.3_eV_of_the_valence_band_top_percent": {"Ta 5d": 40, "In 5p": 27, "Ir 5d": 21, "Sb 5p": 5, "the rest": 7}, "shares_within_0.3_eV_of_the_conduction_band_bottom_percent": {"Ta 5d": 89, "Ir 5d": 4, "Sb 5p": 2, "In 5p": 1, "the rest": 3}, "shares_of_the_highest_filled_state_percent": {"In 5p": 51, "Ir 5d": 18, "Ta 5d": 17, "Sb 5p": 8, "the rest": 6}, "shares_of_the_lowest_empty_state_percent": {"Ta 5d": 96, "Ir 5d": 2, "the rest": 2}}, "ground_state": {"method": "r²SCAN", "program": "our DFT code", "energy_above_hull_meV_per_atom": 0, "magnetic_order": "none"}, "notes_on_the_results": {"notes": ["These states are calculated without spin–orbit coupling, which would split In 5p, Ir 5d, Sb 5p and Ta 5d."]}, "run_times": {"this_property": ["Our DFT code, r²SCAN single point with density of states (12 atoms, 6×6×6 k-mesh, 10×10×10 k-mesh for the density of states): 36 s on 16 vCPUs (AMD EPYC)."]}}